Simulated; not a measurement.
{"formula": "Sr3Os2O9", "space_group": "R-3m", "property": "electric field gradients and quadrupole couplings", "method": {"name": "r²SCAN", "program": "dft", "known_error": "In our tests on 74 crystals, none a known magnet or with a U, 83 quadrupole couplings lay typically 10% from the measured ones, but small ones can be far off, and in four salts with nearly degenerate d orbitals Fe's Mössbauer splittings were mostly 1.6 to 3 times too large."}, "notes": ["The gradients are for atoms at rest. Vzz is the tensor's principal value of largest size. A coupling is the size of eQVzz/h, for the isotope's tabulated quadrupole moment Q (Stone, IAEA, INDC(NDS)-0833, 2021). A site's number counts its element's sites in the structure's order. The gradients are calculated with harder PAW data than usual, which can change the gradients at elements other than Os by about a tenth.", "Spin–orbit coupling is left out, which can move the gradients at and beside Os. In our tests it moved some heavy elements' by next to nothing, and Bi's in Bi₂Se₃ by over half.", "The gradients are those of the magnetic state, whose order, uneven filling of the orbitals or slight distortion can give a site a gradient or an asymmetry that the structure's symmetry forbids. Where it makes a site's atoms differ, the largest is given. An NQR line leaves out the hyperfine field of that order, which would split it.", "The remaining notes are on the crystal's structure and ground state.", "Without a U, r²SCAN can turn an insulating oxide or halide with moments into a metal.", "The magnetic orders were compared without spin–orbit coupling, which is strong on Os, and can change which is lowest.", "r²SCAN can give a metal moments that are too large, or that the real one lacks, and can choose the wrong order."], "caution": "Some of these results are doubtful; see the notes after them.", "structure": {"cell": {"a": 5.517, "c": 20.031}, "sites": [["Sr", "3a", 0, 0, 0], ["Sr", "6c", 0, 0, 0.2097], ["Os", "6c", 0, 0, 0.3931], ["O", "9e", 0.5, 0, 0], ["O", "18h", 0.1645, 0.8355, 0.5593]], "relaxed_in": "r²SCAN", "starting_structure": "a calculated one, made by putting other elements into a structure from the Materials Project or the Crystallography Open Database and relaxing it with the learned potential PET-OMat"}, "values": {"sites": {"Sr1": {"Vzz_1e21_V_per_m2": -3.98, "asymmetry": 0.0, "isotope": "87Sr", "quadrupole_coupling_size_MHz": 29.4, "highest_NQR_line_MHz": 4.9}, "Sr2": {"Vzz_1e21_V_per_m2": 0.34, "asymmetry": 0.0, "isotope": "87Sr", "quadrupole_coupling_size_MHz": 2.5, "highest_NQR_line_MHz": 0.417}, "O1": {"Vzz_1e21_V_per_m2": 7.79, "asymmetry": 0.08, "isotope": "17O", "quadrupole_coupling_size_MHz": 4.82, "highest_NQR_line_MHz": 1.44}, "O2": {"Vzz_1e21_V_per_m2": 4.83, "asymmetry": 0.08, "isotope": "17O", "quadrupole_coupling_size_MHz": 2.99, "highest_NQR_line_MHz": 0.896}}}, "ground_state": {"method": "r²SCAN", "program": "dft", "energy_above_hull_meV_per_atom": 0, "magnetic_order": "antiferromagnetic"}, "notes_on_the_results": {"notes": ["At Os, a coarser mesh of k-points changes the gradient by 22%.", "By Löwdin's projections, Os's d orbitals hold 5.67 electrons, and dxy + dx²−y² − (dxz + dyz)/2 − dz² is −0.04, with z along the axis of Vzz. These counts move charge from anions to cations, so they compare only between sites with like neighbours, and to about 0.03 electron. A positive imbalance makes Vzz more positive, but uneven p orbitals, which aren't counted, often outweigh it.", "At Sr1, Sr2, O1 and O2, a coarser mesh of k-points may change the gradient by up to a quarter, or by 0.04 × 10²¹ V/m² where it is small."]}, "run_times": {"this_property": ["r²SCAN single point with electric field gradients, 2 runs (28 atoms, spin-polarised, 800 eV cutoff): 50 s (169 k-points) and 82 s (392 k-points) on 16 vCPUs (Intel Xeon).", "r²SCAN single point (28 atoms, 392 k-points, spin-polarised): 94 s on 16 vCPUs (Intel Xeon).", "Together these used 60 vCPU-minutes."]}}